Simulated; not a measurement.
{"formula": "Mg2HfO4", "space_group": "C2/m", "property": "point defect", "of": {"defect": "O vacancy", "site": ["O", "4i", 0.1628, 0, 0.3217]}, "method": {"name": "DD-RSH-CAM supercell at one k-point, with the atoms held where r²SCAN left them after a search in PBEsol, and corrected for its size", "program": "VASP 6.6.1, with our DFT code for the band gap and the permittivities, and pydefect 0.10.1 for the correction", "known_error": "Seven anion vacancies' levels were 0.2 eV from measured ones on average."}, "notes": ["VASP then ran DD-RSH-CAM on three of the defect's structures and on the perfect cell, with the atoms held. Those are the states that were stable in r²SCAN or might become so, and the hybrid hasn't tested any other charge. The valence-band top is the perfect cell's highest level, moved by r²SCAN's step from its k-point to the true top, and the gap of 7.4 eV is DD-RSH-CAM's by our DFT code. These values leave out spin–orbit coupling, which hardly changes the ground state's gap. DD-RSH-CAM's share of exact exchange falls from 100% at short range to 31% at long range, which is the inverse of the crystal's electronic permittivity, and is half way between at 0.3 Å. Where a band edge is made of d levels whose shell isn't full, DD-RSH-CAM's gap can be far too wide: by 1 to 3 eV in the monoxides from MnO to NiO (Liu et al., 2020, J. Phys.: Condens. Matter 32, 015502). In our tests it is 0.7 eV too wide in TiO₂, whose shell is empty, and in LiCoO₂, whose cobalt has no moment, it is 6.5 eV where HSE06 gives 4.2.", "The remaining notes are on the crystal's structure and ground state.", "The gap in r²SCAN is typically 20 to 30% too narrow, by our tests."], "caution": "Some of these results are doubtful; see the notes after them.", "structure": {"cell": {"a": 10.979, "b": 3.302, "c": 5.133, "beta": 106.39}, "sites": [["Mg", "4i", 0.3538, 0, 0.4777], ["Hf", "2a", 0, 0, 0], ["O", "4i", 0.1628, 0, 0.3217], ["O", "4i", 0.4478, 0, 0.2057]], "relaxed_in": "r²SCAN", "starting_structure": "a calculated one from the Alexandria database"}, "values": {"host_band_gap_eV": 7.43, "stable_charges": [2, 1, 0], "further_charges_may_be_stable": true, "transition_levels": [{"charges": "+2/+1", "above_valence_band_eV": 4.44, "below_conduction_band_eV": 2.99}, {"charges": "+1/0", "above_valence_band_eV": 5.24, "below_conduction_band_eV": 2.19}]}, "ground_state": {"method": "r²SCAN", "program": "our DFT code", "energy_above_hull_meV_per_atom": 90, "magnetic_order": "none"}, "notes_on_the_results": {"notes": ["Charges from +2 to 0 were calculated, in a supercell of 63 atoms whose images lie 9.8 Å apart. There, at one mean-value k-point, away from Γ, VASP relaxed seven defect structures with PBEsol, and then, with r²SCAN, the best at each charge that the defect held. A relaxation stops, often at its first step in the second functional, once it is predicted to gain under 4 meV more in the first or 8 meV in the second, and that gain is counted. One that runs out of steps may have up to 50 meV left. The size correction (after Kumagai and Oba) uses a static permittivity of 5.6 to 19.1 by axis. Of two sites it is on the one that is lowest at a charge of +2, by 0.15 eV in PBEsol. Its other charges were started only there, and on another site its levels may differ.", "As the Fermi level rises through the gap, the defect's charge goes from +2 to +1, then 0. (+2/+1) lies 4.44 eV above the valence-band top and 2.99 eV below the conduction-band bottom. (+1/0) lies 5.24 eV above the valence-band top and 2.19 eV below the conduction-band bottom. No negative state was found to be stable in the gap.", "Counting from the valence-band top, the study from r²SCAN's energies, in HSE06's gap of 5.5 eV, has (+2/+1) at 3.09 eV; (+1/0) at 3.95 eV. That puts (+2/+1) 2.40 eV and (+1/0) 1.54 eV below HSE06's conduction-band bottom.", "At a charge of +2, its 3 nearest Mg (at first 1.98 to 2.02 Å away) move about 0.25 Å outwards, and its nearest Hf (at first 2.06 Å away) moves about 0.2 Å outwards. At a charge of +1, with one unpaired electron, its 3 nearest Mg (at first 1.98 to 2.02 Å away) move about 0.1 Å outwards, and its nearest Hf (at first 2.06 Å away) moves about 0.15 Å outwards. At a charge of 0, its 3 nearest Mg (at first 1.98 to 2.02 Å away) move about 0.05 Å inwards, and its nearest Hf (at first 2.06 Å away) moves about 0.1 Å outwards.", "No run was made at a negative charge, since the search stops where PBEsol shows no level of the defect's own for more electrons, so such a state isn't ruled out."]}, "run_times": {"this_property": ["Our DFT code, r²SCAN DFPT permittivity and Born charges with their ground state (7 atoms, 120 k-points, further k-points of its own for the field's response): 9 s on 16 vCPUs (AMD EPYC).", "Our DFT code, RPA@r²SCAN dielectric matrix at one q-point with its ground state (7 atoms, 6 k-points, 801 empty bands, 150 eV screening cutoff): 11 s on 4 vCPUs (AMD EPYC).", "Our DFT code, DD-RSH-CAM single point (7 atoms, 72 k-points): 13 s on 16 vCPUs (AMD EPYC).", "Our DFT code, DD-RSH-CAM's screened stand-in single point with band energies (7 atoms, 72 k-points, bands at 1 k-point): 20 s on 16 vCPUs (AMD EPYC).", "Our DFT code, r²SCAN single point (7 atoms, 120 k-points): 6 s on 4 vCPUs (AMD EPYC).", "Our DFT code, HSE06 single point with band energies (7 atoms, 72 k-points, bands at 1 k-point): 24 s on 16 vCPUs (AMD EPYC).", "Our DFT code, r²SCAN single point with band energies (7 atoms, 225 k-points, bands at 4 k-points): 8 s on 4 vCPUs (AMD EPYC).", "Our DFT code, r²SCAN DFPT Γ-point phonons, permittivity and Born charges with their ground state (7 atoms, 120 k-points, further k-points of its own for the field's response): 14 s on 16 vCPUs (AMD EPYC).", "pydefect, finite-size charge corrections, 9 runs: 2 to 4 s each on 4 vCPUs (AMD EPYC), summing to 25 s.", "Its runs, timed or not, include those on the perfect crystal, and the semilocal search for the defect's structures."]}}